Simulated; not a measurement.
{"formula": "Ca2PdPt4Si3", "space_group": "P-4m2", "property": "Bader charges", "method": {"name": "r²SCAN, with Bader's analysis of the density", "program": "our DFT code", "known_error": "In our tests on over 100 crystals, our DFT code's and VASP's mean charges of an element differed by 0.01 e in the median, and by about 0.3 e at most, in perchlorates, where our DFT code's match a calculation with all the electrons."}, "notes": ["Sites are numbered by element in the order of the structure's list, and are given only where an element's atoms differ by 0.05 e or more.", "A Bader charge is not an oxidation state: in a salt it's usually smaller, and in an alloy it also counts how the atoms share the space.", "Our own script averages the atoms' charges, and gives any maximum of the density on a bond between two like atoms of a non-metal or metalloid to those atoms.", "Electrons between the atoms, as in an electride, count as an atom's unless the density has a maximum there.", "The values leave out spin–orbit coupling."], "structure": {"cell": {"a": 4.086, "c": 10.593}, "sites": [["Ca", "2g", 0, 0.5, 0.2438], ["Pd", "1a", 0, 0, 0], ["Pt", "1c", 0.5, 0.5, 0.5], ["Pt", "1d", 0, 0, 0.5], ["Pt", "2g", 0, 0.5, 0.8459], ["Si", "1b", 0.5, 0.5, 0], ["Si", "2g", 0, 0.5, 0.629]], "relaxed_in": "r²SCAN", "starting_structure": "a calculated one from the Alexandria database"}, "values": {"mean_charges_e": {"Ca": 1.45, "Pd": -0.27, "Pt": -1.36, "Si": 0.94}, "charges_of_unlike_sites_e": {"Pt1": -1.22, "Pt2": -1.22, "Pt3": -1.5, "Si1": 0.4, "Si2": 1.21}, "mean_basin_volumes_Å3": {"Ca": 12.7, "Pd": 17.9, "Pt": 23.9, "Si": 12.6}}, "ground_state": {"method": "r²SCAN", "program": "our DFT code", "energy_above_hull_meV_per_atom": 93, "magnetic_order": "none"}, "run_times": {"this_property": ["Our DFT code, r²SCAN single point with Bader charges (10 atoms, 486 k-points): 39 s on 4 vCPUs (AMD EPYC)."]}}